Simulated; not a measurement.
{"formula": "YPt2Cu3", "space_group": "P6/mmm", "property": "optical response and colour of a metal", "method": {"name": "r²SCAN", "program": "dft", "known_error": "In our tests on 21 metals, its reflectance near 633 nm missed the measured one by 4 percentage points in the median, but by 19 to 28 in copper, TiN and AuAl₂, and in an earlier test by 38 in VN."}, "notes": ["The spectrum is that of independent particles, without local fields or spin–orbit coupling. The free electrons' damping isn't calculated, but taken as 0.1 eV. The transitions between bands are smeared by 0.1 eV, and their lifetimes, which would smooth peaks and dips, are left out.", "A reflectance is a flat surface's at normal incidence, and the colour is that of its mirror reflection in daylight. They and ε are means over polarisations. The film is free-standing and has that mean ε, and the sunlight is AM1.5G. The sphere is far smaller than the wavelength, and a value for a range is a mean over photon energy.", "r²SCAN puts the filled d bands of Cu too high, so any transitions from them begin too low, in a true metal by some tenths of an eV.", "The lowest plasmon is taken as the first energy at which ε₁ rises through zero with an ε₂ under 2, or under 5 if that zero is sharp."], "values": {"unscreened_plasma_energy_of_free_electrons_eV": 4.78, "least_unscreened_plasma_energy_over_polarisations_eV": 4.17, "polarisation_of_plasmon_and_onset": "along c", "lowest_plasmon_eV": null, "interband_onset_eV": null, "reflectance_percent": {"450 nm": 51, "550 nm": 59, "633 nm": 61, "650 nm": 61}, "permittivity_at_633_nm": {"ε1": -7.4, "ε2": 15}, "interband_ε2": {"0.5 eV": 165, "0.75 eV": 61, "1 eV": 26, "1.25 eV": 19, "1.5 eV": 17, "2 eV": 15, "3 eV": 12, "5 eV": 6.1}, "plasmonic_quality_−ε1/ε2_at_633_nm": 0.48, "colour_CIELAB": {"L*": 81, "a*": -1, "b*": 7, "C*": 7}, "sunlight_absorbed_by_an_opaque_piece_percent": 34, "daylight_through_a_10_nm_film_percent": 32, "width_of_hyperbolic_range_eV": 0.0, "absorption_of_a_small_sphere_in_water_um2_per_um3": {"400 to 700 nm": 20, "700 to 1350 nm": 5.1}, "mean_interband_ε2_from_800_to_2500_nm": 46}, "structure": {"cell": {"a": 5.095, "c": 4.253}, "sites": [["Y", "1a", 0, 0, 0], ["Pt", "2c", "1/3", "2/3", 0], ["Cu", "3g", 0.5, 0, 0.5]], "relaxed_in": "r²SCAN", "starting_structure": "a calculated one from the Alexandria database"}, "ground_state": {"method": "r²SCAN", "program": "dft", "energy_above_hull_meV_per_atom": 17, "magnetic_order": "none"}, "notes_on_the_results": {"notes": ["The free electrons' plasma energy is 4.78 eV (4.2 across c and 5.8 along c). The plasmon is given for light polarised along c, where the crystal conducts best. That polarisation's ε₁ first rises through zero at 6.56 eV, but with an ε₂ of 2.5 that is too damped to count as a plasmon. With such a loss a zero counts only if its width is under a fifth of its energy, and this one's width is 2.21 eV. That polarisation has no plasmon up to 24 eV.", "For light polarised along c, the ε₂ of the transitions between bands is already over 1 at 0.3 eV, the lowest energy that is looked at, so no onset is given.", "At 633 nm, by axis, ε is −3.2 + 16i across c and −16 + 15i along c. Depending on the polarisation, it reflects 54% across c and 74% along c, a contrast of 20 points.", "The absorption of a small sphere of it in water has no strong, clear peak between 0.5 and 5 eV, but rises to 72 μm² per μm³ by 5 eV. The sphere's plasmon needs ε₁ near −3.5 and a small ε₂.", "From 6.79 eV to 8 eV, the highest that is looked at, ε₁ is negative for one polarisation and positive for another, and that is the widest of several such stretches. But to count as hyperbolic it has to be larger in size than ε₂ in both, and no such range is 0.05 eV wide. Within that stretch it comes nearest at 7.99 eV, where ε is −0.96 + 3.2i across c and 0.77 + 2.7i along c."]}, "run_times": {"this_property": ["r²SCAN single point with independent-particle optics (6 atoms, 810 k-points, 99 bands, k·p interpolation between the k-points): 61 s on 4 vCPUs (AMD EPYC)."]}}